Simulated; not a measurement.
{"formula": "Ba2Sr2Bi2O", "space_group": "I4/mmm", "property": "surface energy and band edges", "of": {"face": "(2 1 0)", "termination": "Ba2Sr2Bi2O, with Ba2Sr2Bi2O at 1.14 Å beneath it as cut"}, "method": {"name": "r²SCAN+rVV10 on a slab, with HSE06 for the band edges that are marked so", "program": "dft", "known_error": "In our tests on ten faces, ionisation energies were on average 0.4 eV off in HSE06 and 0.8 in r²SCAN, and up to 1.1 and 1.7 too low (MgO), and seven faces' affinities 0.3 and 0.4 eV off on average, and up to 0.9 and 1.2; the surface energy is untested."}, "notes": ["The band edges given are the crystal's own.", "The surface stress is rough: in our test on one face of a metal, it went from 0.8 to 1.9 N/m with the mesh and the thickness.", "The cut breaks 7.7 Ba–Bi (3.66 Å), 5.8 Sr–Bi (3.52 Å) and 2.9 Sr–O (2.55 Å) bonds per nm², for the two new faces together.", "The slab is bare and stoichiometric. A learned potential (PET-OMat) chose its cut and starting positions, from which r²SCAN+rVV10 relaxed it, with its middle held. A reconstruction may have been missed.", "The remaining notes are on the crystal's structure and ground state.", "The ground state's two gaps alone don't show whether spin–orbit coupling has inverted the bands.", "Without spin–orbit coupling, the gap in r²SCAN+rVV10 of a compound of Pb, Bi or Po can be far wider than the real one, as it is in PbTe and Bi₂Te₃.", "With spin–orbit coupling a gap in r²SCAN+rVV10 is usually too narrow, unless the bands are inverted, so it needn't be nearer the real one than the gap without."], "caution": "Some of these results are doubtful; see the notes after them.", "structure": {"cell": {"a": 5.103, "c": 18.11}, "sites": [["Ba", "4e", 0, 0, 0.1662], ["Sr", "4c", 0, 0.5, 0], ["Bi", "4e", 0, 0, 0.3664], ["O", "2a", 0, 0, 0]], "relaxed_in": "r²SCAN+rVV10", "starting_structure": "a calculated one, made by putting other elements into a structure from the Materials Project or the Crystallography Open Database and relaxing it with the learned potential PET-OMat", "slab": {"atoms": 105, "thickness_A": 17.1, "surface_cell": {"a": 11.41, "b": 18.11, "gamma": 90.0}}}, "values": {"surface_energy_J_per_m2": 0.89, "ionisation_energy_eV": 3.24, "electron_affinity_eV": 2.48, "ionisation_energy_hse06_eV": 3.27, "electron_affinity_hse06_eV": 2.3, "work_function_eV": 2.89, "gap_at_face_eV": 0.0, "tensile_surface_stress_averaged_over_directions_N_per_m": 0.2, "outer_atoms_move_out_from_slab_middle_A": {"Sr": -0.18, "O": -0.3, "Bi": -0.14, "Ba": 0.04}}, "ground_state": {"method": "r²SCAN+rVV10", "program": "dft", "energy_above_hull_meV_per_atom": 0, "magnetic_order": "none"}, "notes_on_the_results": {"notes": ["The face has states of its own at the Fermi level. Moments or a larger reconstruction could open a gap and lower the energy.", "HSE06 was run on a mesh that is coarse for a slab with no gap, so its band edges are less sure.", "The values leave out spin–orbit coupling, which takes the crystal's gap from 0.76 to 0.22 eV, and can move both band edges. If it inverts the bands, the real face may have states that cross the gap."]}, "run_times": {"this_property": ["The learned potential PET-OMat, first guess at the structure, which DFT may not use (7 atoms): 9 s on 4 vCPUs (AMD EPYC).", "The learned potential PET-OMat, screening and relaxations of candidate slabs, 3 runs (at most 128 atoms): from 41 s (1 face) to 2.8 min (13 faces) on 16 vCPUs (AMD EPYC), summing to 4.6 min.", "r²SCAN+rVV10 relaxation in a fixed cell (14 atoms, 25 k-points, cell with vacuum, 5 steps): 60 s on 4 vCPUs (AMD EPYC 7R43).", "r²SCAN+rVV10 single point, 2 runs: 11 s (14 atoms, 36 k-points, cell with vacuum) and 14 s (7 atoms, 144 k-points) on 4 vCPUs (AMD EPYC 9R45).", "r²SCAN+rVV10 relaxation in a fixed cell, 7 runs (cell with vacuum): from 12 s (21 atoms, 25 k-points, 2 steps) to 6.7 min (105 atoms, 8 k-points, 7 steps) on 16 vCPUs (AMD EPYC), summing to 15 min.", "r²SCAN+rVV10 single point, 9 runs: from 14 s (21 atoms, 36 k-points, cell with vacuum) to 3.6 min (105 atoms, 15 k-points, cell with vacuum) on 16 vCPUs (AMD EPYC), summing to 9.9 min.", "r²SCAN+rVV10 single point (14 atoms, 16 k-points, cell with vacuum): 14 s on 4 vCPUs (AMD EPYC).", "r²SCAN+rVV10 single point with band energies, 2 runs (cell with vacuum): 20 s (21 atoms, 36 k-points, bands at 17 k-points) and 7.4 min (105 atoms, 15 k-points, bands at 9 k-points) on 16 vCPUs (AMD EPYC).", "r²SCAN+rVV10 single point with band energies, 2 runs (7 atoms, bands at 1 k-point): 8 s (64 k-points) and 8 s (72 k-points) on 4 vCPUs (AMD EPYC).", "HSE06 single point (7 atoms, 64 k-points): 8 s on 16 vCPUs (Intel Xeon).", "HSE06 single point, 3 runs (cell with vacuum): from 24 s (14 atoms, 16 k-points) to 7.8 min (70 atoms, 4 k-points) on 16 vCPUs (AMD EPYC), summing to 11 min.", "Together these used 13 vCPU-hours.", "These runs were for 3 cuts of its faces together."]}}